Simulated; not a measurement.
{"series": "Single impacts of O at 25 eV on amorphous Si₃N₄, along the normal, aimed at a point 0.1 Å from the highest atom of the first element in the host's formula", "what_changes": "the surface's ending or coverage, and with it the atoms at the aim", "about": "These values are gathered from the members' own records, and the series may have further members that aren't given here. A pair of members is compared in the methods that have both. The methods disagree on it if two put it in opposite orders, each by more than any stated margin, and it's otherwise too close to tell if one is within that margin. Signs are counted likewise. A percentage is null where the mean size is within the margin. Agreement between methods doesn't show that they're right.", "quantities": [{"quantity": "the share of its energy that the projectile takes away, in %", "methods_and_checks": ["Each value is from one trajectory of a neutral atom into a slab at rest, by Born–Oppenheimer dynamics in VASP in the functional that is named. It hasn't been checked against measurements. The periodic cells are small, which can change what leaves and the damage. Such cells were tested against much larger ones with Ar, on a learned potential. Where either cell lost an atom off its top, both lost as many in about 70%. The counts of broken bonds differed by 28% of their mean. Bonds are judged by distance."], "members": [{"member": "a rearranged form of amorphous Si₃N₄ with F and NH", "note": "In r²SCAN: The O stays, and once relaxed lies 0.1 Å beneath the host's top, bonded to 2 Si (1.63 to 1.67 Å). Nothing leaves within 224 fs. Once relaxed, atoms of the slab that have moved by over 1 Å: 1 Si, 1 N, 3 F and 1 H (the deepest began 1.7 Å beneath the host's top), of which 1 took a like atom's place. The furthest move is 2.86 Å. Bonds between its remaining atoms that are broken: 2 Si–N, 2 Si–F and 1 N–H. New ones: 1 Si–N, 1 Si–F, 1 N–N and 1 F–H (1.11 to 2.05 Å). Still in the cell, but no longer within a bond's length of the slab: HF. Its own record lists a doubt.", "r²SCAN": 0.0}, {"member": "a rearranged form of amorphous Si₃N₄ with NH₂ and NH", "note": "In r²SCAN: The O stays, and once relaxed lies 1.4 Å beneath the host's top, bonded to 1 N (1.30 Å). Knocked off the top: H. Once relaxed, atoms of the slab that have moved by over 1 Å: 2 N and 8 H (the deepest began 3.8 Å beneath the host's top), of which 3 took a like atom's place (3 with no change of bonds, as when a group turns). The furthest move is 2.58 Å. Bonds between its remaining atoms that are broken: 1 Si–N. New ones: none. Its own record lists a doubt.", "r²SCAN": 0.0}]}, {"quantity": "the projectile's greatest depth beneath the top layer of Si atoms, in Å", "methods_and_checks": ["Each value is from one trajectory of a neutral atom into a slab at rest, by Born–Oppenheimer dynamics in VASP in the functional that is named. It hasn't been checked against measurements. That layer's height is the one above which the slab at rest has about one such atom per 30 Å²."], "members": [{"member": "a rearranged form of amorphous Si₃N₄ with F and NH", "note": "Its highest Si, which is bonded to 3 N and 1 F, lies 0.5 Å above that layer, and its highest atom of any kind 2.0 Å. Its own record lists a doubt.", "r²SCAN": -0.74}, {"member": "a rearranged form of amorphous Si₃N₄ with NH₂ and NH", "note": "Its highest Si, which is bonded to 4 N, lies 1.3 Å above that layer, and its highest atom of any kind 3.6 Å. Its own record lists a doubt.", "r²SCAN": -0.8}]}, {"quantity": "the greatest kinetic energy of any of the slab's atoms, in eV", "methods_and_checks": ["Each value is from one trajectory of a neutral atom into a slab at rest, by Born–Oppenheimer dynamics in VASP in the functional that is named. It hasn't been checked against measurements."], "members": [{"member": "a rearranged form of amorphous Si₃N₄ with F and NH", "note": "Its own record lists a doubt.", "r²SCAN": 9.91}, {"member": "a rearranged form of amorphous Si₃N₄ with NH₂ and NH", "note": "Its own record lists a doubt.", "r²SCAN": 8.41}]}, {"quantity": "the potential energy at the step with the greatest force on the projectile, in eV", "methods_and_checks": ["Single points in VASP on structures from one r²SCAN trajectory for each member, counted from the slab at rest and the projectile far away. All the methods share those structures, and what an impact leaves is partly chance, so their agreement doesn't make a jump between members a trend. No such energy has been checked against a measurement."], "members": [{"member": "a rearranged form of amorphous Si₃N₄ with F and NH", "note": "Its own record lists a doubt.", "r²SCAN": 8.04, "r²SCAN+rVV10": 7.97, "PBEsol": 7.08, "RPBE": 8.17}, {"member": "a rearranged form of amorphous Si₃N₄ with NH₂ and NH", "note": "Its own record lists a doubt.", "r²SCAN": 4.8, "r²SCAN+rVV10": 4.74, "PBEsol": 3.79, "RPBE": 4.79}], "agreement": {"margin": 0.2, "all methods": {"on_each_member's_sign": {"agree": 2, "disagree": 0}, "on_each_pair's_order": {"agree": 1, "disagree": 0}}, "r²SCAN+rVV10 against r²SCAN": {"on_each_member's_sign": {"agree": 2, "disagree": 0}, "on_each_pair's_order": {"agree": 1, "disagree": 0}, "mean_difference": -0.065, "mean_absolute_difference_as_percent_of_the_mean_size": 1.0, "mean_absolute_difference_in_changes_between_members_as_percent_of_their_mean_size": 0.3}, "PBEsol against r²SCAN": {"on_each_member's_sign": {"agree": 2, "disagree": 0}, "on_each_pair's_order": {"agree": 1, "disagree": 0}, "mean_difference": -0.985, "mean_absolute_difference_as_percent_of_the_mean_size": 15.3, "mean_absolute_difference_in_changes_between_members_as_percent_of_their_mean_size": 1.5}, "RPBE against r²SCAN": {"on_each_member's_sign": {"agree": 2, "disagree": 0}, "on_each_pair's_order": {"agree": 1, "disagree": 0}, "mean_difference": 0.06, "mean_absolute_difference_as_percent_of_the_mean_size": 1.1, "mean_absolute_difference_in_changes_between_members_as_percent_of_their_mean_size": 4.3}}}, {"quantity": "the lasting energy of the relaxed slab and of all that left it, in eV", "methods_and_checks": ["Single points in VASP on structures from one r²SCAN trajectory for each member, counted from the slab at rest and the projectile far away. All the methods share those structures, and what an impact leaves is partly chance, so their agreement doesn't make a jump between members a trend. No such energy has been checked against a measurement. The periodic cells are small, which can change what leaves and the damage. Such cells were tested against much larger ones with Ar, on a learned potential. Where either cell lost an atom off its top, both lost as many in about 70%. The counts of broken bonds differed by 28% of their mean. Bonds are judged by distance."], "members": [{"member": "a rearranged form of amorphous Si₃N₄ with F and NH", "note": "Its own record lists a doubt.", "r²SCAN": -0.13, "r²SCAN+rVV10": -0.27, "PBEsol": -1.24, "RPBE": -0.15}, {"member": "a rearranged form of amorphous Si₃N₄ with NH₂ and NH", "note": "Its own record lists a doubt.", "r²SCAN": 2.1, "r²SCAN+rVV10": 2.06, "PBEsol": 1.5, "RPBE": 1.67}], "agreement": {"margin": 0.3, "all methods": {"on_each_member's_sign": {"agree": 1, "disagree": 0, "too_close_to_tell": 1}, "on_each_pair's_order": {"agree": 1, "disagree": 0}}, "r²SCAN+rVV10 against r²SCAN": {"on_each_member's_sign": {"agree": 1, "disagree": 0, "too_close_to_tell": 1}, "on_each_pair's_order": {"agree": 1, "disagree": 0}, "mean_difference": -0.09, "mean_absolute_difference_as_percent_of_the_mean_size": 8.1, "mean_absolute_difference_in_changes_between_members_as_percent_of_their_mean_size": 4.5}, "PBEsol against r²SCAN": {"on_each_member's_sign": {"agree": 1, "disagree": 0, "too_close_to_tell": 1}, "on_each_pair's_order": {"agree": 1, "disagree": 0}, "mean_difference": -0.855, "mean_absolute_difference_as_percent_of_the_mean_size": 76.7, "mean_absolute_difference_in_changes_between_members_as_percent_of_their_mean_size": 22.9}, "RPBE against r²SCAN": {"on_each_member's_sign": {"agree": 1, "disagree": 0, "too_close_to_tell": 1}, "on_each_pair's_order": {"agree": 1, "disagree": 0}, "mean_difference": -0.225, "mean_absolute_difference_as_percent_of_the_mean_size": 20.2, "mean_absolute_difference_in_changes_between_members_as_percent_of_their_mean_size": 18.4}}}]}